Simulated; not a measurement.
{"formula": "RbAgCdTe2", "space_group": "I-4m2", "property": "orbital make-up of the electronic states", "method": {"name": "r²SCAN+rVV10, with Löwdin's projections of the states", "program": "our DFT code", "known_error": "In our tests on 61 crystals, our DFT code and VASP agreed within 0.05 eV on a centre and 1 point on a share nine times in ten, but another choice of orbitals often changes a share by 10 to 60% of itself, and typically moves a centre by 0.1 eV, or by 0.3 for an early metal's d and 0.7 for a metal's p."}, "notes": ["Our DFT code projects the states on free atoms' orbitals, made orthogonal by Löwdin's method, and our own script averages over energy, so counts and shares are approximate.", "A shell's centre is the mean energy of the middle 80% of its filled states, over all its element's atoms, and its marks are the means around their 10% and 90% points. Its count includes its share of the bonds, so a formally empty shell has one too.", "In our tests against measurement (in arXiv:1505.05245 and arXiv:2007.11150), r²SCAN put the d states of Zn and Cd 1.6 to 3.2 eV too high.", "Energies are from the valence-band top, and states are counted down to −12 eV, or −17 for Rb 4p, Cd 4d, Te 5s and Te 5p. A shell may have gaps between its marks, so its centre is a mean and needn't be a level. Weight in a distant band can pull a mark far out, and the centre too.", "The shares of the highest filled and the lowest empty state are means over any states that are degenerate with them. Those within 0.3 eV can differ, since a flatter band nearby can outweigh that state.", "These states are calculated without spin–orbit coupling, which would split Rb 4p and Te 5p.", "The remaining notes are on the crystal's structure and ground state.", "r²SCAN+rVV10 puts Cu's and Ag's filled d levels too high, so such a compound's gap is typically 0.6 to 1.1 eV too narrow, and can close.", "With spin–orbit coupling a gap in r²SCAN+rVV10 is usually too narrow, so it needn't be nearer the real one than the gap without."], "caution": "Some of these results are doubtful; see the notes after them.", "structure": {"cell": {"a": 4.521, "c": 15.458}, "sites": [["Rb", "2a", 0, 0, 0], ["Ag", "2c", 0, 0.5, 0.25], ["Cd", "2d", 0, 0.5, 0.75], ["Te", "4e", 0, 0, 0.3667]], "relaxed_in": "r²SCAN+rVV10", "starting_structure": "a guess, made by putting other elements into another crystal's structure, and relaxing or resizing it with learned potentials"}, "values": {"filled_shells": {"Rb 4p": {"electrons_per_atom": 6.0, "centre_eV": -11.52, "lower_mark_eV": -11.7, "upper_mark_eV": -11.1}, "Ag 4d": {"electrons_per_atom": 9.9, "centre_eV": -3.92, "lower_mark_eV": -4.4, "upper_mark_eV": -2.3}, "Cd 4d": {"electrons_per_atom": 10.0, "centre_eV": -8.71, "lower_mark_eV": -9.0, "upper_mark_eV": -8.5}, "Te 5s": {"electrons_per_atom": 1.9, "centre_eV": -10.79, "lower_mark_eV": -11.6, "upper_mark_eV": -7.3}, "Te 5p": {"electrons_per_atom": 5.0, "centre_eV": -2.12, "lower_mark_eV": -4.4, "upper_mark_eV": -0.5}}, "shares_within_0.3_eV_of_the_valence_band_top_percent": {"Te 5p": 85, "Ag 4d": 12, "Cd 4d": 1, "the rest": 2}, "shares_within_0.3_eV_of_the_conduction_band_bottom_percent": {"Te 5s": 22, "Te 5p": 20, "the rest": 58}, "shares_of_the_highest_filled_state_percent": {"Te 5p": 86, "Ag 4d": 11, "Cd 4d": 1, "the rest": 1}, "shares_of_the_lowest_empty_state_percent": {"Te 5s": 25, "Te 5p": 14, "the rest": 61}}, "ground_state": {"method": "r²SCAN+rVV10", "program": "our DFT code", "energy_above_hull_meV_per_atom": 0, "magnetic_order": "none"}, "notes_on_the_results": {"notes": ["The highest energy at which Rb 4p holds most of the states is −11.35 eV, with no empty range between that and the next filled states.", "The rest of the states lies in shells that aren't named, such as most elements' outer s, or in no orbital, as between the atoms. At the conduction-band bottom it is so large that the named shells are a poor description. Most metals' empty p shells aren't projected on, so their neighbours' counts and shares take in part of that weight."]}, "run_times": {"this_property": ["Our DFT code, r²SCAN+rVV10 single point with density of states (5 atoms, 6×6×6 k-mesh, 13×13×13 k-mesh for the density of states): 37 s on 16 vCPUs (Intel Xeon)."]}}